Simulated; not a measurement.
{"formula": "AgMgF4", "space_group": "P2_1/c", "property": "Bader charges", "method": {"name": "r²SCAN, with Bader's analysis of the density", "program": "our DFT code", "known_error": "In our tests on over 100 crystals, our DFT code's and VASP's mean charges of an element differed by 0.01 e in the median, and by about 0.3 e at most, in perchlorates, where our DFT code's match a calculation with all the electrons."}, "notes": ["Sites are numbered by element in the order of the structure's list, and are given only where an element's atoms differ by 0.05 e or more.", "A Bader charge is not an oxidation state: in a salt it's usually smaller, and in an alloy it also counts how the atoms share the space.", "Our own script averages the atoms' charges, and gives any maximum of the density on a bond between two like atoms of a non-metal or metalloid to those atoms.", "The remaining notes are on the crystal's structure and ground state.", "r²SCAN can choose the wrong magnetic order, or give one to a crystal that really has none."], "caution": "The crystal's structure or ground state is in some doubt; see the notes after the results.", "structure": {"cell": {"a": 5.632, "b": 4.866, "c": 5.714, "beta": 106.59}, "sites": [["Ag", "2a", 0, 0, 0], ["Mg", "2d", 0.5, 0, 0.5], ["F", "4e", 0.1706, 0.1674, 0.4043], ["F", "4e", 0.3703, 0.7047, 0.6823]], "relaxed_in": "r²SCAN", "starting_structure": "a calculated one from the Alexandria database"}, "values": {"mean_charges_e": {"Ag": 1.3, "Mg": 1.8, "F": -0.78}, "charges_of_unlike_sites_e": {"F1": -0.73, "F2": -0.82}, "mean_basin_volumes_Å3": {"Ag": 15.1, "Mg": 4.5, "F": 13.8}}, "ground_state": {"method": "r²SCAN", "program": "our DFT code", "energy_above_hull_meV_per_atom": 41, "magnetic_order": "antiferromagnetic"}, "notes_on_the_results": {"notes": ["The remaining notes are on the crystal's structure and ground state.", "Without a U, the gap in r²SCAN of a compound with moments on an open d shell can be several times too narrow."]}, "run_times": {"this_property": ["Our DFT code, r²SCAN single point with Bader charges (24 atoms, 128 k-points, spin-polarised): 45 s on 16 vCPUs (AMD EPYC)."]}}